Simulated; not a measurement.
{"material": "amorphous SiO₂/largely crystalline HfO₂ with an oxide layer of 50% Lu and 50% Mg", "family": "dipole layers between amorphous silica and largely crystalline hafnia", "design": {"dopant": "Mg", "codopant": "Lu", "share": 50}, "added_cations_1e14_per_cm2": {"Lu": 3.63, "Mg": 3.63}, "method": "Learned potentials made this structure. NEP89 quenched the two films, and PET-MAD relaxed them, and then, with every mass set to 25 u, melted the middle of the stack at 5000 K, held it at 3200 K for 4.5 ps, cooled it to 1400 K in 9 ps and then to 100 K, and relaxed it. r²SCAN at 500 eV (PAW, Γ point, dipole correction) then relaxed it for up to 12 steps, towards 0.12 eV/Å. Atoms tagged 0 stayed where the potentials put them, and those tagged 2 moved as one body. The undoped stacks' and crystalline oxides' values were calculated beforehand in the DFT code, with the same PAW files. A threshold shift is the vacuum step of a blank, which is the same stack with a layer of HfO₂, less this stack's.", "check_against_measurements": "This method missed its check: for six elements, differences between mean shifts were 0.32 V off, where 0.25 was allowed and predicting no change gives 0.44. That supports a large change's direction, and not its size. The other quantities are unchecked. No measured shift was compared for Lu.", "limits": "There is no silicon channel, gate metal or fixed charge, and the layer was put at the interface by hand. The potentials have no explicit long-range electrostatics. PET-MAD's energies favour large dipoles more than r²SCAN's do, so it probably exaggerates differences between layers. The slab's free faces can set its gap. The melt's height is fixed by an assumed volume for each oxide, which the added thickness mostly repeats.", "note": "This is one small glass. Its step scatters from glass to glass by 0.6 to 1.2 V, depending on the layer, so only the mean of many is a prediction. A state's shares are as the DFT code divides it among the atoms, and another division would give other shares.", "zero_of_the_shifts": "The blank only adds HfO₂ to HfO₂, which should shift nothing, yet its vacuum step lies 0.26 ± 0.05 V from that of the stack with no layer, for an unknown cause. So the zero of these shifts is unsure by about that much, and those from the blank were mostly more negative than the measured ones.", "threshold_shift_of_all_cells_V": {"mean": -0.289, "standard_error": 0.077, "cells": 128, "mean_from_the_stack_with_no_layer": -0.025}, "r2SCAN": {"vacuum_step_hafnia_less_silica_eV": -0.748, "slab_gap_eV": 4.15, "highest_filled_state_shares": {"O": 0.94, "Si": 0.0, "Hf": 0.05, "Mg": 0.0, "Lu": 0.01}, "lowest_empty_state_shares": {"O": 0.43, "Si": 0.0, "Hf": 0.56, "Mg": 0.0, "Lu": 0.01}, "threshold_shift_V": 0.014, "largest_force_left_eV_per_angstrom": 0.547, "dopants": {"Lu": {"effective_coordination_number": 4.83, "oxygen_bond_angstrom": 2.19, "share_of_its_oxygens_on_Si": 0.35, "share_of_its_oxygens_on_Hf": 0.85}, "Mg": {"effective_coordination_number": 3.66, "oxygen_bond_angstrom": 1.978, "share_of_its_oxygens_on_Si": 0.57, "share_of_its_oxygens_on_Hf": 0.43}}, "Si_O_Si_bridges": 41, "oxygens_on_one_Si": 14, "O_O_bonds": 0}, "structure_from_the_learned_potentials": {"cell_angstrom": [10.5, 10.5, 29.0], "elements": "O O Si O O O O O O O Si O O O Si Si O O Si Si O O Si Si O O Si O Si Si O Si Si Si Si Si O Si Si O Si O Si O O O O O Si O O O O O O Si O O O O O O O Si O O Si O O O O O O Hf Hf Hf O O O Hf O O O O O Hf O O O Hf Hf Hf O O O Hf O O O O O Hf O O O O O O O Hf O O O O Hf O Hf O O Hf Hf O O O Hf O O O O O Hf O Hf Hf Hf Hf O Hf O O O Hf O Hf Mg Lu O Mg O Lu O Mg O O O O Lu O Lu O Mg O", "tags": "101000101101001011110110100000111000111111111010111100001000001000010111221122212111221111121222212112122121221211111212211122222221111211122221111111111111111111", "positions_angstrom": [[8.487, 8.828, 10.239], [10.096, 2.97, 6.305], [1.076, 9.828, 11.506], [10.276, 7.886, 8.429], [8.275, 9.634, 7.785], [0.673, 5.413, 7.547], [8.216, 4.737, 10.705], [6.567, 9.819, 5.64], [1.182, 6.36, 9.971], [1.023, 9.524, 15.077], [7.968, 6.648, 6.654], [6.476, 5.389, 13.486], [10.433, 0.871, 7.85], [6.603, 4.826, 8.646], [8.15, 0.382, 17.389], [10.237, 1.318, 6.295], [4.18, 4.186, 13.219], [0.566, 0.768, 12.066], [9.574, 1.425, 12.172], [1.532, 5.108, 10.915], [8.426, 7.992, 5.798], [3.564, 2.169, 11.536], [5.196, 5.228, 12.52], [3.906, 7.888, 8.204], [4.511, 6.693, 12.048], [9.047, 0.356, 5.671], [1.273, 0.52, 8.681], [5.052, 3.951, 6.825], [8.095, 9.594, 6.172], [8.754, 8.41, 8.737], [5.694, 4.503, 11.138], [5.263, 7.832, 10.973], [3.166, 2.653, 10.018], [2.573, 0.771, 6.141], [4.541, 2.48, 7.276], [5.128, 10.182, 6.306], [8.133, 1.814, 18.168], [10.123, 9.375, 15.909], [8.85, 9.007, 11.804], [7.871, 8.254, 12.781], [6.764, 5.278, 10.181], [5.548, 9.164, 11.729], [3.298, 2.789, 13.063], [2.707, 4.218, 10.221], [1.808, 5.788, 12.347], [2.347, 10.496, 7.577], [9.41, 2.476, 13.346], [4.578, 6.407, 8.056], [9.406, 3.688, 10.298], [0.201, 4.206, 11.108], [6.473, 6.855, 10.441], [9.116, 2.18, 10.784], [7.896, 7.128, 8.223], [5.435, 1.147, 6.987], [3.135, 2.264, 6.48], [9.962, 4.317, 7.268], [8.565, 0.096, 12.213], [4.354, 2.448, 8.882], [2.32, 7.533, 7.966], [6.473, 6.124, 6.297], [8.878, 5.3, 6.544], [1.109, 0.936, 5.46], [4.193, 8.196, 9.776], [0.96, 6.769, 8.441], [9.624, 3.639, 8.714], [4.681, 8.892, 7.191], [5.628, 5.337, 7.448], [1.874, 1.852, 9.422], [3.78, 10.468, 5.382], [10.445, 8.716, 11.908], [1.799, 3.096, 13.398], [1.128, 9.931, 9.876], [5.699, 5.669, 21.608], [6.954, 2.167, 23.189], [10.03, 5.109, 16.574], [6.528, 2.31, 19.457], [8.422, 5.671, 21.794], [5.7, 2.167, 21.607], [5.662, 0.418, 23.564], [1.931, 7.619, 16.145], [5.66, 7.424, 23.564], [9.989, 0.41, 19.879], [4.068, 0.505, 20.046], [6.987, 7.005, 19.585], [0.407, 3.919, 23.556], [9.538, 7.419, 22.082], [0.919, 5.973, 15.338], [9.452, 7.524, 20.023], [5.009, 2.132, 18.121], [5.649, 1.51, 15.241], [6.668, 5.314, 16.18], [6.956, 9.166, 23.189], [4.488, 3.891, 20.022], [3.174, 2.17, 21.804], [5.702, 9.164, 21.606], [9.537, 3.919, 22.081], [0.408, 0.418, 23.556], [9.468, 0.297, 16.421], [8.424, 9.168, 21.796], [5.271, 5.448, 17.492], [1.799, 8.38, 19.379], [4.286, 7.422, 22.094], [5.136, 10.018, 14.636], [8.104, 7.417, 23.612], [2.849, 3.919, 23.616], [3.96, 6.94, 19.917], [5.661, 3.921, 23.564], [9.581, 3.939, 20.004], [8.101, 3.919, 23.608], [1.699, 9.168, 23.189], [0.11, 5.884, 18.428], [0.407, 7.419, 23.556], [10.41, 3.33, 17.013], [9.102, 8.358, 15.289], [8.686, 5.65, 19.441], [8.199, 5.515, 17.476], [3.364, 2.294, 19.27], [0.45, 5.663, 21.6], [6.944, 0.497, 20.088], [1.7, 5.667, 23.188], [6.956, 5.669, 23.189], [2.598, 6.4, 17.55], [6.445, 3.366, 15.542], [6.682, 1.542, 13.646], [9.537, 0.42, 22.083], [3.172, 9.172, 21.803], [2.848, 0.42, 23.618], [3.172, 5.671, 21.802], [0.447, 2.167, 21.602], [8.103, 0.418, 23.611], [4.288, 0.42, 22.095], [0.317, 8.657, 17.262], [1.979, 5.895, 19.301], [10.413, 9.092, 19.281], [6.798, 9.104, 19.732], [4.288, 3.921, 22.092], [8.272, 9.492, 18.304], [3.219, 9.635, 18.781], [3.294, 9.223, 16.777], [0.449, 9.164, 21.601], [8.42, 2.168, 21.795], [1.701, 2.168, 23.188], [2.846, 7.419, 23.617], [5.456, 5.667, 19.437], [8.027, 7.114, 14.3], [5.475, 8.812, 16.347], [6.479, 7.172, 15.558], [1.083, 4.754, 13.806], [5.261, 9.09, 18.508], [7.673, 3.527, 13.754], [8.646, 5.137, 14.951], [6.586, 10.065, 13.027], [2.075, 0.896, 18.504], [7.067, 4.275, 19.571], [3.828, 1.712, 14.22], [2.416, 9.351, 12.275], [2.954, 10.036, 14.286], [3.11, 7.838, 14.562], [0.04, 2.377, 18.944], [6.757, 0.234, 16.516], [2.769, 7.413, 12.705], [1.958, 3.828, 19.205]]}, "structure_after_r2SCAN": {"cell_angstrom": [10.5, 10.5, 29.0], "elements": "O O Si O O O O O O O Si O O O Si Si O O Si Si O O Si Si O O Si O Si Si O Si Si Si Si Si O Si Si O Si O Si O O O O O Si O O O O O O Si O O O O O O O Si O O Si O O O O O O Hf Hf Hf O O O Hf O O O O O Hf O O O Hf Hf Hf O O O Hf O O O O O Hf O O O O O O O Hf O O O O Hf O Hf O O Hf Hf O O O Hf O O O O O Hf O Hf Hf Hf Hf O Hf O O O Hf O Hf Mg Lu O Mg O Lu O Mg O O O O Lu O Lu O Mg O", "tags": "101000101101001011110110100000111000111111111010111100001000001000010111221122212111221111121222212112122121221211111212211122222221111211122221111111111111111111", "positions_angstrom": [[8.431, 8.855, 10.212], [10.096, 2.97, 6.305], [1.037, 9.716, 11.434], [10.276, 7.886, 8.429], [8.275, 9.634, 7.785], [0.673, 5.413, 7.547], [8.172, 4.643, 10.724], [6.567, 9.819, 5.64], [1.166, 6.326, 9.964], [1.271, 9.77, 15.085], [7.968, 6.648, 6.654], [6.274, 5.273, 13.583], [10.433, 0.871, 7.85], [6.603, 4.826, 8.646], [8.196, 0.274, 17.227], [10.237, 1.318, 6.295], [4.013, 4.158, 13.162], [0.558, 0.657, 12.026], [9.577, 1.338, 12.142], [1.495, 5.059, 10.894], [8.426, 7.992, 5.798], [3.543, 2.118, 11.518], [5.079, 5.158, 12.513], [3.906, 7.888, 8.204], [4.414, 6.605, 12.001], [9.047, 0.356, 5.671], [1.273, 0.52, 8.681], [5.052, 3.951, 6.825], [8.095, 9.594, 6.172], [8.754, 8.41, 8.737], [5.679, 4.44, 11.166], [5.21, 7.783, 11.013], [3.161, 2.631, 10.013], [2.573, 0.771, 6.141], [4.541, 2.48, 7.276], [5.128, 10.182, 6.306], [8.07, 1.714, 17.994], [10.347, 9.464, 15.766], [8.817, 8.951, 11.779], [7.84, 8.134, 12.696], [6.732, 5.236, 10.201], [5.44, 9.069, 11.875], [3.21, 2.731, 13.045], [2.689, 4.193, 10.205], [1.702, 5.682, 12.352], [2.347, 10.496, 7.577], [9.399, 2.428, 13.282], [4.578, 6.407, 8.056], [9.375, 3.614, 10.289], [0.166, 4.146, 11.092], [6.434, 6.809, 10.476], [9.118, 2.09, 10.743], [7.896, 7.128, 8.223], [5.435, 1.147, 6.987], [3.135, 2.264, 6.48], [9.962, 4.317, 7.268], [8.562, 0.028, 12.227], [4.354, 2.448, 8.882], [2.32, 7.533, 7.966], [6.473, 6.124, 6.297], [8.878, 5.3, 6.544], [1.109, 0.936, 5.46], [4.22, 8.208, 9.766], [0.96, 6.769, 8.441], [9.624, 3.639, 8.714], [4.681, 8.892, 7.191], [5.628, 5.337, 7.448], [1.864, 1.842, 9.418], [3.78, 10.468, 5.382], [10.404, 8.609, 11.821], [1.694, 2.975, 13.332], [1.103, 9.887, 9.818], [5.604, 5.56, 21.332], [6.859, 2.058, 22.914], [9.971, 4.936, 16.361], [6.373, 2.127, 19.18], [8.327, 5.562, 21.519], [5.605, 2.059, 21.332], [5.567, 0.31, 23.288], [1.995, 7.378, 16.159], [5.565, 7.315, 23.288], [9.856, 0.252, 19.688], [4.131, 0.382, 19.793], [6.874, 6.821, 19.348], [0.312, 3.811, 23.28], [9.443, 7.311, 21.807], [0.889, 5.847, 15.22], [9.307, 7.477, 19.734], [4.873, 1.938, 17.739], [5.603, 1.472, 15.297], [6.614, 5.346, 15.844], [6.861, 9.057, 22.914], [4.27, 3.793, 19.692], [3.079, 2.061, 21.528], [5.607, 9.056, 21.33], [9.442, 3.811, 21.806], [0.313, 0.31, 23.281], [9.641, 0.29, 16.462], [8.329, 9.06, 21.52], [5.243, 5.739, 17.144], [1.686, 7.922, 19.278], [4.191, 7.313, 21.818], [5.064, 9.969, 14.702], [8.008, 7.309, 23.337], [2.754, 3.811, 23.34], [4.079, 7.128, 19.717], [5.566, 3.813, 23.289], [9.404, 3.816, 19.749], [8.006, 3.811, 23.332], [1.604, 9.06, 22.913], [-0.044, 5.705, 18.234], [0.312, 7.31, 23.281], [10.364, 3.167, 16.785], [9.365, 8.613, 14.914], [8.497, 5.527, 19.162], [8.128, 5.388, 17.176], [3.172, 1.981, 18.952], [0.355, 5.555, 21.324], [6.932, 0.38, 19.868], [1.605, 5.558, 22.912], [6.86, 5.561, 22.913], [2.532, 5.977, 17.502], [6.482, 3.295, 15.473], [6.619, 1.442, 13.643], [9.442, 0.312, 21.808], [3.077, 9.063, 21.528], [2.753, 0.311, 23.343], [3.078, 5.562, 21.526], [0.352, 2.059, 21.326], [8.008, 0.309, 23.335], [4.193, 0.312, 21.819], [0.372, 8.491, 17.032], [1.682, 5.568, 19.171], [10.466, 8.978, 19.051], [6.99, 8.948, 19.582], [4.193, 3.813, 21.816], [8.316, 9.351, 18.064], [3.382, 9.1, 18.939], [3.352, 8.695, 16.993], [0.354, 9.056, 21.326], [8.325, 2.06, 21.519], [1.606, 2.06, 22.912], [2.751, 7.311, 23.341], [5.286, 5.552, 19.122], [8.354, 7.176, 14.264], [5.487, 8.638, 16.293], [6.759, 7.263, 15.385], [0.734, 4.549, 13.632], [5.433, 9.024, 18.398], [7.578, 3.397, 13.596], [8.739, 5.064, 14.63], [6.581, 9.946, 13.134], [1.96, 0.434, 18.527], [6.862, 4.138, 19.217], [3.811, 1.677, 14.171], [2.379, 9.186, 12.14], [3.028, 9.981, 14.049], [3.093, 7.759, 14.537], [-0.157, 2.192, 18.733], [6.858, 0.119, 16.313], [2.663, 7.273, 12.727], [1.726, 3.476, 19.032]]}, "run_times": ["melt and quench of 2 cells with the learned potential PET-MAD, 64 runs (162 atoms): 2,270 to 4,951 s each on 4 vCPUs (AMD EPYC, Intel Xeon).", "r²SCAN relaxation, 128 runs (162 atoms): 87 to 965 s each on 16 vCPUs (AMD EPYC, Intel Xeon).", "HSE06 single point, 4 runs (162 atoms): 624 to 1,263 s each on 16 vCPUs (AMD EPYC, Intel Xeon)."]}